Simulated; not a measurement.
{"formula": "V3O5", "space_group": "P2/c", "property": "surface energy and band edges", "of": {"face": "(1 0 0)", "terminations": ["VO, with O at 0.73 Å, V at 1.21 Å and O at 1.86 Å beneath it as cut", "O, with V at 0.48 Å and O at 1.13 Å beneath it as cut"]}, "method": {"name": "r²SCAN+U (U = 1 eV on V) on a slab", "program": "dft"}, "notes": ["The cut breaks 28.3 V–O (2.00 to 2.14 Å) bonds per nm², for the two new faces together.", "The slab's two sides differ, so its energy and stress are their means, and any pair of numbers is in the order of the terminations.", "With a U, the d or f electrons at a face may have several states, and no other was sought.", "The slab is bare and stoichiometric. A learned potential (PET-OMat) chose its cut.", "The remaining notes are on the crystal's structure and ground state.", "In our tests on oxides, the gap in r²SCAN with a U missed measured ones by 0.5 eV on average, and was about as often too wide as too narrow.", "r²SCAN+U can choose the wrong magnetic order, or give one to a crystal that really has none."], "caution": "Some of these results are doubtful; see the notes after them.", "values": {"mean_surface_energy_J_per_m2": null, "ionisation_energy_eV": null, "electron_affinity_eV": null}, "structure": {"cell": {"a": 9.862, "b": 5.083, "c": 6.96, "beta": 109.14}, "sites": [["V", "2a", 0, 0, 0], ["V", "2b", 0.5, 0.5, 0], ["V", "4g", 0.1301, 0.495, 0.4082], ["V", "4g", 0.3662, 0.0032, 0.0916], ["O", "2e", 0, 0.1853, 0.25], ["O", "2f", 0.5, 0.2951, 0.25], ["O", "4g", 0.0781, 0.3413, 0.6357], ["O", "4g", 0.1992, 0.15, 0.0345], ["O", "4g", 0.3142, 0.3404, 0.4777], ["O", "4g", 0.4181, 0.1509, 0.863]], "relaxed_in": "r²SCAN+U (U = 1 eV on V)", "starting_structure": "a measured one from the Crystallography Open Database", "slab": {"atoms": 96, "thickness_A": 28.0, "surface_cell": {"a": 5.08, "b": 6.96, "gamma": 90.0}}}, "ground_state": {"method": "r²SCAN+U", "program": "dft", "energy_above_hull_meV_per_atom": 0, "magnetic_order": "ferromagnetic"}, "notes_on_the_results": {"notes": ["As cut, the slab has an electric field inside, from a polar cut or from charge that passes between its sides, and it wasn't relaxed. Another termination of this face needn't have one. Such a field tilts a slab's levels, and makes its energy depend on its thickness. So its figures are unreliable, and none is given as a value."], "on_the_method": {"known_error": "None applies, since it gives no value."}}, "run_times": {"this_property": ["The learned potential PET-OMat, first guess at the structure, which DFT may not use (32 atoms): 11 s on 4 vCPUs (AMD EPYC).", "The learned potential PET-OMat, screening and relaxations of candidate slabs, 4 runs: from 83 s (at most 96 atoms, 1 face) to 7.4 min (at most 96 atoms, 12 faces) on 16 vCPUs, summing to 15 min.", "r²SCAN+U single point, 19 runs (spin-polarised): from 21 s (32 atoms, 108 k-points) to 15 min (96 atoms, 30 k-points, cell with vacuum) on 16 vCPUs (AMD EPYC), summing to 86 min.", "r²SCAN+U single point, 3 runs (96 atoms, spin-polarised, cell with vacuum): from 7.2 min (66 k-points) to 19 min (88 k-points) on 32 vCPUs (AMD EPYC), summing to 38 min.", "r²SCAN+U relaxation in a fixed cell, 11 runs (spin-polarised): from 2.6 min (32 atoms, 108 k-points, 6 steps) to 8.8 min (64 atoms, 48 k-points, cell with vacuum, 5 steps) on 16 vCPUs (AMD EPYC), summing to 61 min.", "r²SCAN+U relaxation in a fixed cell, 2 runs (spin-polarised): 8.3 min (32 atoms, 660 k-points, 7 steps) and 12 min (96 atoms, 32 k-points, cell with vacuum, 9 steps) on 32 vCPUs (AMD EPYC).", "r²SCAN+U single point with band energies (96 atoms, 66 k-points, bands at 22 k-points, spin-polarised, cell with vacuum): 9.1 min on 32 vCPUs (AMD EPYC).", "r²SCAN+U single point with band energies, 3 runs (spin-polarised): from 9 s (32 atoms, 24 k-points, bands at 1 k-point) to 6.8 min (96 atoms, 18 k-points, bands at 22 k-points, cell with vacuum) on 16 vCPUs (AMD EPYC), summing to 7.3 min.", "HSE06 single point with band energies (32 atoms, 24 k-points, bands at 3 k-points, spin-polarised): 2.3 min on 16 vCPUs (AMD EPYC).", "HSE06 single point, unfinished, 2 runs (64 atoms, spin-polarised, cell with vacuum): 10 h (12 k-points) and 20 h (8 k-points) on 16 vCPUs (AMD EPYC).", "HSE06 single point, with its SCF unconverged (64 atoms, 8 k-points, spin-polarised, cell with vacuum): 14 min on 16 vCPUs (AMD EPYC).", "Together these used 566 vCPU-hours.", "These runs were for 6 cuts of its faces together."]}}